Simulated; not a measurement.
{"formula": "VHBrCl6", "space_group": "P1", "property": "band gap", "method": {"name": "HSE06, without phonons or spin–orbit coupling", "program": "dft", "known_error": "In our tests on 44 magnetic insulators of 3d metals, HSE06 missed the measured gap, mostly an edge of absorption, by 0.7 eV on average, and was usually too wide."}, "notes": ["Whether the gap is direct is judged in the zone of the magnetic cell, which is twice as large as the crystal's primitive cell and folds its bands.", "HSE06 can hold up moments and open a false gap in a compound that is really a metal, as many with one d electron or a mixed valence are.", "The remaining notes are on the crystal's structure and ground state.", "r²SCAN+rVV10 can choose the wrong magnetic order, or give one to a crystal that really has none."], "structure": {"cell": {"a": 5.913, "b": 6.809, "c": 7.679, "alpha": 119.48, "beta": 101.05, "gamma": 109.42}, "sites": [["V", "1a", 0, 0, 0], ["H", "1a", 0.334, 0.559, 0.7246], ["Br", "1a", 0.0736, 0.7643, 0.3972], ["Cl", "1a", 0.0556, 0.7165, 0.6929], ["Cl", "1a", 0.1346, 0.7662, 0.1046], ["Cl", "1a", 0.3723, 0.3403, 0.172], ["Cl", "1a", 0.4989, 0.4781, 0.7502], ["Cl", "1a", 0.7558, 0.0491, 0.7881], ["Cl", "1a", 0.8236, 0.0904, 0.2349]], "relaxed_in": "r²SCAN+rVV10", "starting_structure": "a calculated one from the Alexandria database"}, "values": {"band_gap_eV": 2.3, "gap_type": "indirect", "least_direct_gap_eV": 2.41, "sizes_of_the_largest_moments_within_atomic_spheres_μB": {"V": 0.88}}, "ground_state": {"method": "r²SCAN+rVV10", "program": "dft", "energy_above_hull_meV_per_atom": 54, "band_gap_eV": 0.71, "magnetic_order": "antiferromagnetic"}, "run_times": {"this_property": ["HSE06 single point with band energies (18 atoms, 18 k-points, bands at 10 k-points, spin-polarised): 2.4 min on 16 vCPUs (Intel Xeon)."]}}